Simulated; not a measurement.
{"subject": "A step of wet etching: the Ge–Ge bond of GeH(GeH₃)₂–GeH₃, attacked in water by OH⁻, with 3 further water molecules", "context": "The cluster is a free molecule that stands for one site of germanium, with no lattice to hold it. The etchant is met in TMAH, KOH and ammonia baths. Clusters and etchants are crossed systematically, so this needn't be a workable etch, and one step's rate isn't a film's etch rate.", "cluster_smiles": "[GeH3][GeH:1]([GeH3])[GeH3:2]", "etchant_smiles": "[OH-:3]", "numbered_atoms": "1 is the centre, 2 leaves it, and 3 or an atom like it attacks. Protons on N, O, S and halogens are free to move, so the names are of the starting forms.", "total_charge": -1, "method": {"search": "A learned potential (OrbMol-v2), with a correction for the solvent that we fitted to DFT, searched at random for the complexes, intermediates and saddles, with protons passing directly or by way of the other molecules. It kept only paths on which the named etchant breaks the named bond, though a water may bind the centre too, and which leave the cluster's other bonds whole. So an attack by another of the molecules, on another bond or on a capping group may be faster. Most of that search ran on a quicker network that we taught to copy the potential, which then refined the lowest. All structures are closed shells, so no path by way of radicals, or of the solid's own electrons and holes, was searched.", "structures_and_vibrations": "B3LYP-D4 in PySCF, in a C-PCM continuum of water with SMD's radii (but at least 2 Å for metals), then converged the lowest candidates, followed each saddle downhill to both its ends by relaxations in short steps, and gave the vibrations, by differences of its forces. Its basis is def2-SVP on H to F, and def2-TZVP on heavier atoms without the main groups' f functions, with diffuse functions on N, chalcogens and halogens. Every structure, vibration and energy here is from DFT or beyond. ", "energies": "Final energies are single points by PySCF, in the def2-TZVPD basis with density fitting, in SMD's continuum of water at 25 °C, with SMD18's radii for Br and I and at least 2 Å for each metal. Elements past Kr have def2's scalar-relativistic core potentials, and there is no other relativity, no spin–orbit coupling and no counterpoise correction. The second continuum is C-PCM, with 1.2 times the van der Waals radii (1.32 Å for H, and at least 2.4 Å for metals) and no surface tensions. The values in a vacuum are on the same structures. There most ions with two or more negative charges don't bind their last electrons, which only the basis holds in. CCSD(T) is a composite estimate of its basis limit in a vacuum, with ωB97M-V's solvation energy added: Hartree–Fock in quadruple zeta, MP2's correlation extrapolated from triple and quadruple zeta (both by PySCF), and Psi4's DLPNO-CCSD(T) less its local MP2 in triple zeta, with its normal cut-offs, but for a tight one on pairs and looser ones on triples. The bases are jun-cc-pV(n+d)Z for H, B to F and Al to Cl, cc-pwCVnZ for the d block, and aug-cc-pwCVnZ less its highest diffuse shell for the heavier p block, with core potentials from Cu on. The d block's outer cores and the heavier p block's d shells are correlated, and other cores are frozen. On 14 small reactions of ours, the local approximation was 0.014 eV (0.6% of their mean size) from canonical CCSD(T) on average, and at most 0.04 eV (3%), and bound every complex a little too weakly.", "charges_and_bond_orders": "Charges, Wiberg's bond orders (both in intrinsic atomic orbitals) and frontier levels are ωB97M-V's in SMD. Atoms are numbered by their lines in that point's own structure, and angles are in degrees.", "free_energies": "A free energy adds to each method's energy the zero-point and thermal terms of a rigid rotor and harmonic oscillator, with Grimme's free-rotor entropy for soft modes, at 1 mol/L. Each state is the lowest arrangement that was found for it, with no symmetry number or entropy of conformers, so values are for one bond. Changes of conformer and of hydrogen bonds, the moves of protons away from an intermediate's centre or within the reactants' and products' complexes, and a metal's uptake of water are all taken to be fast.", "barriers_and_rates": "The barrier is the largest rise in free energy along the path, from the separate reactants, their complex, or any intermediate that is reached before that rise's top. B3LYP-D4, with estimated thermal terms, judges which minima off the path are so reached. But where such a minimum seemed deep enough to raise the barrier, and its way in lay within about 30 kJ/mol of that top, ωB97M-V at 25 °C settles it for all methods. Every method's barrier is along the path that is lowest by ωB97M-V, which needn't be its own lowest. Rates are Eyring's, with no tunnelling or recrossing. The continuum is that of pure water at 25 °C at every temperature, which is a rough stand-in for a hot or concentrated bath, and its own entropy is counted in the energy. Bringing molecules together costs a gas's entropy here, so a barrier from the separate reactants probably grows too fast with temperature, by roughly 15 kJ/mol in 100 K, and these rates give no reliable activation energy."}, "known_errors": "These calculations missed their check against measurements, in every method. On 31 measured rates of molecules in water, ωB97M-V's barriers are 13 kJ/mol (17%) off on average, which is over a hundredfold in rate. It orders 49 of 53 clearly different pairs of molecules' rates rightly, but its differences are about as far off as the measured ones are large. Against 19 etch rates of Si, Ge and their compounds, each taken as one site's barrier, it's 27 kJ/mol (30%) off, and orders only 16 of 21 clear pairs rightly, so it doesn't predict selectivities. Its 22 activation energies are 30 kJ/mol (51%) too low on average. No molecule tested an oxidation, fluoride's attack on Si, or any bond of Si or Ge but Si–O, and nothing tested HfO₂, ZrO₂, a low-k film or any III–V compound but AlN. For bonds of Ge, ωB97M-V rightly makes SiGe slower than Si in TMAH, but with a barrier 40 kJ/mol (46%) too high. That of Ge in H₂O₂ is 57 (83%) too high, which wrongly makes it slower than Si there, though it really etches far faster. Water's own path also runs in such a bath, so a barrier above water's doesn't mean that this etchant slows the step. In our own tests, three new searches in place of the one, with an earlier and less thorough way of following them up, moved 102 barriers by 4 kJ/mol (6%) on average, 13 of them by over 10, and by at most 26. Converging and vibrating the structures again in a triple-zeta basis on every atom moved 21 smaller cases' barriers by 1.2 kJ/mol (1.4%) on average, and by at most 4. The forces leave out the grid's response. Adding it, on a finer grid, moved 34 structures' free energies by 0.3 kJ/mol on average (0.4% of a typical barrier), and by at most 3.", "separate_reactants": {"about": "The zero of every level is the cluster alone at 1 mol/L, and the etchant together with its waters at 1 mol/L, each in the continuum.", "cluster": {"centre": "Ge2", "centre's_charge": 0.02, "centre's_neighbours": [{"atoms": "Ge2–Ge4", "group": "GeH₃, which leaves", "length_ang": 2.438, "bond_order": 0.99, "charge": 0.28}, {"atoms": "Ge2–Ge1", "group": "GeH₃", "length_ang": 2.437, "bond_order": 0.99, "charge": 0.28, "angle_from_the_leaving_atom": 110}, {"atoms": "Ge2–Ge3", "group": "GeH₃", "length_ang": 2.438, "bond_order": 0.99, "charge": 0.28, "angle_from_the_leaving_atom": 110}, {"atoms": "Ge2–H8", "group": "H", "length_ang": 1.548, "bond_order": 0.96, "charge": -0.07, "angle_from_the_leaving_atom": 109}], "highest_filled_eV": -9.278, "lowest_empty_eV": 1.232}, "etchant_with_its_waters": {"molecules": "OH⁻ + 3 H₂O", "highest_filled_eV": -9.85}}, "mechanism": "direct: no adduct of the new group was found to lie on the path", "lowest_path_found": [{"point": "the reactants' complex", "molecules": "Ge₄H₁₀ + OH⁻ + 3 H₂O", "free_energy_at_25_C_kJ_per_mol": {"ωB97M-V": 29.0, "PBE0-D3(BJ)": 29.0, "r²SCAN-D4": 29.0, "LC-ωPBE-D3(BJ)": 29.5, "ωB97M-V in C-PCM": 44.9}, "energy_without_thermal_terms_by_ωB97M-V_kJ_per_mol": -25.7, "centre": "Ge2", "centre's_charge": 0.02, "centre's_neighbours": [{"atoms": "Ge2–Ge4", "group": "GeH₃, which leaves", "length_ang": 2.438, "bond_order": 0.99, "charge": 0.28}, {"atoms": "Ge2–Ge1", "group": "GeH₃", "length_ang": 2.437, "bond_order": 0.99, "charge": 0.28, "angle_from_the_leaving_atom": 110}, {"atoms": "Ge2–Ge3", "group": "GeH₃", "length_ang": 2.437, "bond_order": 0.99, "charge": 0.28, "angle_from_the_leaving_atom": 110}, {"atoms": "Ge2–H12", "group": "H", "length_ang": 1.55, "bond_order": 0.96, "charge": -0.07, "angle_from_the_leaving_atom": 108}], "imaginary_modes_counted_as_real_per_cm": ["32i", "25i"]}, {"point": "held point 1", "what": "No lower saddle was found for this part, in which Ge2–O5 forms and Ge2–Ge4 breaks. In its place this is the structure relaxed with Ge2–Ge4 held apart, from which DFT falls to the bonded side when it's let go.", "force_left_on_that_bond_eV_per_ang": 0.13, "free_energy_at_25_C_kJ_per_mol": {"ωB97M-V": 85.5, "PBE0-D3(BJ)": 98.6, "r²SCAN-D4": 95.2, "LC-ωPBE-D3(BJ)": 106.0, "ωB97M-V in C-PCM": 85.7}, "energy_without_thermal_terms_by_ωB97M-V_kJ_per_mol": 42.5, "note": "By ωB97M-V, with the thermal terms, it lies under a neighbouring minimum, and so is no barrier from that side.", "centre": "Ge2", "centre's_charge": 0.53, "centre's_neighbours": [{"atoms": "Ge2–Ge4", "group": "GeH₃, which leaves", "length_ang": 3.996, "bond_order": 0.06, "charge": -0.45}, {"atoms": "Ge2–Ge1", "group": "GeH₃", "length_ang": 2.442, "bond_order": 0.96, "charge": 0.25, "angle_from_the_leaving_atom": 71}, {"atoms": "Ge2–Ge3", "group": "GeH₃", "length_ang": 2.442, "bond_order": 0.96, "charge": 0.25, "angle_from_the_leaving_atom": 75}, {"atoms": "Ge2–O5", "group": "OH", "length_ang": 1.867, "bond_order": 0.68, "charge": -0.81, "hydrogen_bonds_accepted": 2, "angle_from_the_leaving_atom": 177}, {"atoms": "Ge2–H12", "group": "H", "length_ang": 1.54, "bond_order": 0.95, "charge": -0.07, "angle_from_the_leaving_atom": 81}], "other_imaginary_modes_counted_as_real_per_cm": ["66i", "30i"]}, {"point": "intermediate 1", "what": "an intermediate with the bond broken and a new group on the centre", "molecules": "Ge₃H₈O + GeH₃⁻ + 3 H₂O", "free_energy_at_25_C_kJ_per_mol": {"ωB97M-V": 86.5, "PBE0-D3(BJ)": 93.7, "r²SCAN-D4": 89.3, "LC-ωPBE-D3(BJ)": 106.6, "ωB97M-V in C-PCM": 84.1}, "energy_without_thermal_terms_by_ωB97M-V_kJ_per_mol": 26.1, "centre": "Ge2", "centre's_charge": 0.54, "centre's_neighbours": [{"atoms": "Ge2–Ge4", "group": "GeH₃, which leaves", "length_ang": 4.205, "bond_order": 0, "charge": -0.4}, {"atoms": "Ge2–Ge1", "group": "GeH₃", "length_ang": 2.435, "bond_order": 0.98, "charge": 0.27, "angle_from_the_leaving_atom": 151}, {"atoms": "Ge2–Ge3", "group": "GeH₃", "length_ang": 2.44, "bond_order": 0.97, "charge": 0.26, "angle_from_the_leaving_atom": 71}, {"atoms": "Ge2–O5", "group": "OH", "length_ang": 1.852, "bond_order": 0.71, "charge": -0.81, "hydrogen_bonds_accepted": 2, "angle_from_the_leaving_atom": 50}, {"atoms": "Ge2–H12", "group": "H", "length_ang": 1.548, "bond_order": 0.93, "charge": -0.09, "angle_from_the_leaving_atom": 89}], "imaginary_modes_counted_as_real_per_cm": ["17i"]}, {"point": "saddle 1", "what": "Between the two ends of its descents, H19 moves from O5 to Ge4.", "unstable_mode_per_cm": "1312i", "that_mode_mostly_changes": ["O5–H19", "Ge4–H19"], "free_energy_at_25_C_kJ_per_mol": {"ωB97M-V": 115.6, "PBE0-D3(BJ)": 113.0, "r²SCAN-D4": 99.8, "LC-ωPBE-D3(BJ)": 125.1, "ωB97M-V in C-PCM": 106.5}, "energy_without_thermal_terms_by_ωB97M-V_kJ_per_mol": 66.4, "centre": "Ge2", "centre's_charge": 0.56, "centre's_neighbours": [{"atoms": "Ge2–Ge4", "group": "GeH₄, which leaves", "length_ang": 4.162, "bond_order": 0, "charge": -0.04}, {"atoms": "Ge2–Ge1", "group": "GeH₃", "length_ang": 2.443, "bond_order": 0.96, "charge": 0.24, "angle_from_the_leaving_atom": 140}, {"atoms": "Ge2–Ge3", "group": "GeH₃", "length_ang": 2.446, "bond_order": 0.95, "charge": 0.23, "angle_from_the_leaving_atom": 70}, {"atoms": "Ge2–O5", "group": "O", "length_ang": 1.805, "bond_order": 0.82, "charge": -0.9, "hydrogen_bonds_accepted": 3, "angle_from_the_leaving_atom": 43}, {"atoms": "Ge2–H12", "group": "H", "length_ang": 1.554, "bond_order": 0.92, "charge": -0.11, "angle_from_the_leaving_atom": 107}], "other_changing_bonds": [{"atoms": "Ge4–H19", "length_ang": 1.768, "bond_order": 0.63}, {"atoms": "O5–H19", "length_ang": 1.333, "bond_order": 0.31}], "other_imaginary_modes_counted_as_real_per_cm": ["4i"]}, {"point": "the products' complex", "molecules": "Ge₃H₇O⁻ + GeH₄ + 3 H₂O", "free_energy_at_25_C_kJ_per_mol": {"ωB97M-V": 41.1, "PBE0-D3(BJ)": 51.9, "r²SCAN-D4": 40.5, "LC-ωPBE-D3(BJ)": 43.4, "ωB97M-V in C-PCM": 44.5}, "energy_without_thermal_terms_by_ωB97M-V_kJ_per_mol": -5.1, "centre": "Ge2", "centre's_charge": 0.58, "centre's_neighbours": [{"atoms": "Ge2–Ge4", "group": "GeH₄, which leaves", "length_ang": 4.481, "bond_order": 0, "charge": 0.38}, {"atoms": "Ge2–Ge1", "group": "GeH₃", "length_ang": 2.452, "bond_order": 0.94, "charge": 0.21}, {"atoms": "Ge2–Ge3", "group": "GeH₃", "length_ang": 2.452, "bond_order": 0.94, "charge": 0.21}, {"atoms": "Ge2–O6", "group": "O", "length_ang": 1.781, "bond_order": 0.88, "charge": -0.96, "hydrogen_bonds_accepted": 3}, {"atoms": "Ge2–H12", "group": "H", "length_ang": 1.561, "bond_order": 0.91, "charge": -0.12}]}], "barrier": {"at_25_C_kJ_per_mol": {"ωB97M-V": 115.6, "PBE0-D3(BJ)": 113.0, "r²SCAN-D4": 99.8, "LC-ωPBE-D3(BJ)": 125.1, "ωB97M-V in C-PCM": 106.5}, "range_over_the_methods_kJ_per_mol": 25.3, "that_range_as_percent_of_ωB97M-V's_barrier": 22, "by_ωB97M-V_it_runs": "from the separate reactants to saddle 1", "its_parts_by_ωB97M-V_kJ_per_mol": {"energy_in_a_vacuum": -5.4, "the_continuum": 71.8, "zero_point_energy": -4.0, "thermal_enthalpy": -0.9, "minus_T_times_entropy": 54.2}, "the_same_rise_by_the_structures'_B3LYP-D4_kJ_per_mol": 116.3}, "rates": [{"celsius": 25, "barrier_by_ωB97M-V_kJ_per_mol": 115.6, "log10_of_the_rate_per_second_with_1_mol_per_L_of_etchant": {"ωB97M-V": -7.5, "PBE0-D3(BJ)": -7.0, "r²SCAN-D4": -4.7, "LC-ωPBE-D3(BJ)": -9.1, "ωB97M-V in C-PCM": -5.9}, "log10_of_the_dilute_rate_constant_from_the_separate_reactants_by_ωB97M-V_L_per_mol_s": -7.5}, {"celsius": 80, "barrier_by_ωB97M-V_kJ_per_mol": 125.5, "log10_of_the_rate_per_second_with_1_mol_per_L_of_etchant": {"ωB97M-V": -5.7, "PBE0-D3(BJ)": -5.3, "r²SCAN-D4": -3.4, "LC-ωPBE-D3(BJ)": -7.1, "ωB97M-V in C-PCM": -4.3}}], "net_reaction": {"about": "That bond's reaction with the neutral reagent, between separate molecules in the continuum with no explicit water, each at 1 mol/L but for water, which is pure. Against eight measured equilibria, ωB97M-V's net reactions are 28 kJ/mol (109%) too favourable for the four in which HF replaces a borate's OH, and 6 (47%) off on average for the rest.", "smiles": "O + [GeH3][GeH]([GeH3])[GeH3] >> [GeH4] + [OH][GeH]([GeH3])[GeH3]", "free_energy_at_25_C_kJ_per_mol": {"ωB97M-V": 14.8, "PBE0-D3(BJ)": 26.7, "r²SCAN-D4": 15.5, "LC-ωPBE-D3(BJ)": 20.4, "CCSD(T)": 21.9, "ωB97M-V in C-PCM": 16.1}, "energy_without_thermal_terms_by_ωB97M-V_kJ_per_mol": 35.4}, "other_saddles_or_held_points": {"about": "These are the structures' own B3LYP-D4 energies, with no thermal terms, above the reactants' complex. None is on the paths above.", "list": [{"between": ["the reactants' complex", "an adduct"], "is_a_saddle": true, "energy_kJ_per_mol": 67.2, "changing_bonds_ang": ["Ge–Ge 2.81", "Ge–O 2.04"]}, {"between": ["intermediate 1", "an adduct"], "is_a_saddle": true, "energy_kJ_per_mol": 68.9, "changing_bonds_ang": ["Ge–Ge 3.15"]}, {"between": ["the reactants' complex", "a side reaction's product"], "is_a_saddle": true, "energy_kJ_per_mol": 70.1, "changing_bonds_ang": ["Ge–Ge 2.83", "Ge–O 2.04"]}]}, "starts_in_the_search": 8745, "series": ["Ge–GeH₃, with H or GeH₃ on the centre, in which what changes is the number of GeH₃ groups on the centre", "GeH–GeH₃, with SiH₃ or GeH₃ on the centre, in which what changes is the number of GeH₃ groups on the centre", "MH with three M′H₃ groups, one of which leaves, in which what changes is the elements M and M′", "GeH(GeH₃)₂–GeH₃ with each etchant"], "structures_ang": {"the separate cluster": ["Ge -1.952 -0.707 1.010", "Ge -0.328 0.468 -0.377", "Ge 1.312 1.591 1.034", "Ge 0.790 -1.099 -1.873", "H -2.678 0.264 1.966", "H -1.239 -1.776 1.866", "H -3.017 -1.417 0.147", "H -1.069 1.530 -1.226", "H 0.633 2.601 1.985", "H 2.067 0.556 1.895", "H 2.350 2.356 0.183", "H 1.827 -0.380 -2.762", "H 1.528 -2.177 -1.052", "H -0.224 -1.810 -2.795"], "the reactants' complex": ["Ge -2.404 0.522 0.991", "Ge -1.809 -0.574 -1.103", "Ge 0.294 0.199 -2.063", "Ge -1.753 -2.992 -0.794", "O 3.759 1.287 -0.198", "O 1.223 -1.451 1.621", "O 1.938 1.059 1.662", "O 0.457 3.020 0.770", "H -2.662 2.028 0.779", "H -1.300 0.357 2.052", "H -3.700 -0.108 1.550", "H -2.930 -0.257 -2.125", "H 0.408 1.739 -2.027", "H 0.387 -0.243 -3.540", "H 1.501 -0.395 -1.312", "H -0.732 -3.378 0.296", "H -3.137 -3.523 -0.361", "H -1.351 -3.713 -2.100", "H 3.336 0.869 -0.963", "H 1.480 -0.468 1.643", "H 0.376 -1.482 1.153", "H 3.069 1.199 0.544", "H 2.284 1.288 2.537", "H 0.243 2.761 -0.138", "H 1.023 2.255 1.126"], "held point 1": ["Ge -0.242 1.965 1.045", "Ge 0.458 0.018 -0.253", "Ge 0.292 -2.114 0.926", "Ge 2.901 0.413 2.885", "O -0.748 -0.098 -1.672", "O -0.122 -2.183 -3.324", "O -3.098 -0.548 -0.264", "O -0.841 2.286 -3.008", "H -1.599 2.461 0.495", "H 0.772 3.121 0.950", "H -0.433 1.592 2.528", "H 1.782 0.215 -1.016", "H -0.095 -1.890 2.400", "H -0.819 -2.959 0.259", "H 1.608 -2.915 0.873", "H 4.289 -0.072 3.538", "H 2.015 -0.096 4.124", "H 3.031 1.908 3.460", "H -1.644 -0.256 -1.291", "H 0.373 -1.793 -4.059", "H -0.354 -1.415 -2.744", "H -3.124 0.191 0.364", "H -2.863 -1.317 0.281", "H -0.816 1.407 -2.553", "H -0.723 2.079 -3.946"], "intermediate 1": ["Ge 1.137 -1.144 -2.360", "Ge 0.285 0.795 -1.157", "Ge 1.995 2.237 -0.183", "Ge -1.263 2.564 2.329", "O -0.659 0.033 0.243", "O 0.879 -1.930 1.365", "O -0.929 -3.811 0.267", "O -2.593 -1.693 -0.578", "H -0.005 -2.122 -2.698", "H 2.184 -1.876 -1.499", "H 1.809 -0.687 -3.671", "H -0.755 1.587 -1.986", "H 3.100 2.513 -1.224", "H 1.409 3.584 0.281", "H 2.627 1.521 1.027", "H -0.051 3.093 3.231", "H -1.544 3.986 1.648", "H -2.370 2.745 3.473", "H -0.913 0.741 0.910", "H 0.339 -1.180 1.007", "H 1.674 -1.935 0.809", "H -0.237 -3.248 0.678", "H -1.569 -3.153 -0.082", "H -1.932 -1.013 -0.286", "H -2.620 -1.609 -1.543"], "saddle 1": ["Ge 1.545 -1.338 -2.052", "Ge 0.285 0.603 -1.269", "Ge 1.772 2.445 -0.656", "Ge -0.988 2.330 2.296", "O -0.672 0.093 0.173", "O 0.569 -1.838 1.510", "O -1.258 -3.640 0.352", "O -2.759 -1.401 -0.454", "H 2.570 -1.778 -0.983", "H 2.321 -1.021 -3.350", "H 0.613 -2.537 -2.333", "H -0.711 1.067 -2.368", "H 2.649 2.051 0.553", "H 2.716 2.781 -1.833", "H 1.003 3.732 -0.287", "H -1.810 2.001 3.594", "H 0.344 2.884 2.916", "H -1.678 3.663 1.834", "H -0.823 1.058 1.079", "H 0.133 -1.078 1.014", "H 1.451 -1.913 1.116", "H -0.549 -3.118 0.788", "H -1.857 -2.941 0.006", "H -1.986 -0.793 -0.235", "H -2.882 -1.312 -1.411"], "the products' complex": ["Ge 0.920 1.306 -2.169", "Ge -0.603 -0.431 -1.349", "Ge 0.570 -2.459 -0.624", "Ge 2.656 0.466 1.593", "O -1.320 -0.994 2.260", "O -1.640 0.198 -0.045", "O -1.013 2.607 0.751", "O -4.213 0.025 -0.416", "H 1.716 1.993 -1.040", "H 0.141 2.412 -2.921", "H 1.945 0.712 -3.165", "H -1.513 -0.841 -2.550", "H -0.424 -3.630 -0.430", "H 1.603 -2.907 -1.686", "H 1.325 -2.275 0.707", "H 3.304 1.841 1.844", "H 3.013 -0.482 2.754", "H 3.190 -0.117 0.275", "H 1.132 0.626 1.512", "H -0.383 -0.873 2.474", "H -1.429 -0.540 1.361", "H -0.093 2.532 1.041", "H -1.248 1.673 0.434", "H -4.428 -0.915 -0.327", "H -3.208 0.073 -0.285"]}, "run_times": ["search by a learned potential (OrbMol-v2) plus a model of solvation (25 atoms): 984 s on 32 vCPUs (AMD EPYC).", "convergence of saddles, with the descents to their ends, by B3LYP-D4 in C-PCM water, in PySCF, 7 runs (25 atoms): 288 to 1,716 s each on 8 vCPUs (AMD EPYC, Intel Xeon).", "relaxation of the lowest candidates by B3LYP-D4 in C-PCM water, in PySCF, 4 runs (14 to 25 atoms): 34 to 653 s each on 8 vCPUs (AMD EPYC, Intel Xeon).", "vibrations by B3LYP-D4 in C-PCM water, in PySCF, 7 runs (12 to 25 atoms): 192 to 1,239 s each on 16 vCPUs (AMD EPYC).", "search by a learned potential (OrbMol-v2) plus a model of solvation, 3 runs (11 to 14 atoms): 18 to 298 s each on 16 vCPUs (AMD EPYC).", "relaxation of the lowest candidates by B3LYP-D4 in C-PCM water, in PySCF, 4 runs (3 to 12 atoms): 17 to 108 s each on 4 vCPUs (AMD EPYC).", "vibrations by B3LYP-D4 in C-PCM water, in PySCF, 3 runs (3 to 11 atoms): 7 to 101 s each on 4 vCPUs (AMD EPYC).", "search by a learned potential (OrbMol-v2) plus a model of solvation, 2 runs (3 to 5 atoms): 10 to 15 s each on 4 vCPUs (AMD EPYC).", "def2-TZVPD single points in PySCF, in four functionals in SMD water, and in ωB97M-V also in C-PCM and a vacuum, 10 runs (3 to 25 atoms): 18 to 1,091 s each on 4 vCPUs (AMD EPYC, Intel Xeon)."]}